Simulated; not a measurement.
{"formula": "BaBPO5", "space_group": "P3_221", "property": "point defect", "of": {"defect": "interstitial O"}, "method": {"name": "HSE06 supercell at one k-point, with the atoms held where r²SCAN left them after a search in PBEsol, and corrected for its size", "program": "VASP 6.6.1, with our DFT code for the band gap and the permittivities, and pydefect 0.10.1 for the correction"}, "notes": ["Only its likeliest places were calculated, so a lower one may have been missed.", "The remaining notes are on the crystal's structure and ground state.", "The gap in r²SCAN is typically 20 to 30% too narrow, by our tests."], "caution": "Some of these results are doubtful; see the notes after them.", "structure": {"cell": {"a": 7.136, "c": 6.996}, "sites": [["Ba", "3a", 0.3939, 0, "2/3"], ["B", "3a", 0.9069, 0, "2/3"], ["P", "3b", 0.3891, 0, "1/6"], ["O", "3b", 0.9596, 0, "1/6"], ["O", "6c", 0.1391, 0.3216, 0.9633], ["O", "6c", 0.1433, 0.5702, 0.7006]], "relaxed_in": "r²SCAN", "starting_structure": "a measured one from the Crystallography Open Database"}, "values": {"stable_charges": null, "transition_levels": null}, "ground_state": {"method": "r²SCAN", "program": "our DFT code", "energy_above_hull_meV_per_atom": 0, "magnetic_order": "none"}, "notes_on_the_results": {"notes": ["Charges from +2 to −2 were calculated, in a supercell of 72 atoms whose images lie 10.0 Å apart. There, at one mean-value k-point, away from Γ, VASP relaxed 17 defect structures with PBEsol, and then, with r²SCAN, the best at each charge that the defect held. A relaxation stops, often at its first step in the second functional, once it is predicted to gain under 4 meV more in the first or 8 meV in the second, and that gain is counted. One that runs out of steps may have up to 50 meV left. The size correction (after Kumagai and Oba) uses a static permittivity of 7.8.", "VASP then ran HSE06 on five of the defect's structures and on the perfect cell, with the atoms held. Those are the states that were stable in r²SCAN or might become so, and the hybrid hasn't tested any other charge. The valence-band top is the perfect cell's highest level, moved by r²SCAN's step from its k-point to the true top, and the gap of 7.5 eV is HSE06's by our DFT code.", "Its levels in HSE06 aren't settled, since not every run finished soundly.", "Counting from the valence-band top, the study from r²SCAN's energies, in the same gap, has (+1/0) at 0.67 eV; (0/−2) at 2.99 eV.", "These further numbers aren't settled. By HSE06's own states, at +1, 0, −1 and −2, (+1/0) lies 0.43 eV above the valence-band top, and (0/−2) lies 3.14 eV above the valence-band top."], "on_the_method": {"known_error": "This sort of defect wasn't checked systematically, but donors' levels deeper than 0.1 eV were 0.3 eV from measured ones on average, and anion vacancies' 0.5 eV."}}, "run_times": {"this_property": ["Our DFT code, r²SCAN single point (24 atoms, 48 k-points): 18 s on 4 vCPUs (Intel Xeon Platinum 8375C).", "Our DFT code, HSE06 single point (24 atoms, 18 k-points): 37 s on 16 vCPUs (AMD EPYC).", "Our DFT code, r²SCAN single point with band energies (24 atoms, 80 k-points, bands at 4 k-points): 21 s on 4 vCPUs (Intel Xeon 6975P-C).", "Our DFT code, r²SCAN DFPT Γ-point phonons, permittivity and Born charges with their ground state (24 atoms, 48 k-points, further k-points of its own for the field's response): 55 s on 16 vCPUs (AMD EPYC).", "pydefect, finite-size charge corrections, 19 runs: 2 to 3 s each on 4 vCPUs, summing to 49 s.", "Its runs, timed or not, include those on the perfect crystal, and the semilocal search for the defect's structures."]}}